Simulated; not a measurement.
{"material": "amorphous As₃₃Ag₁₇S₅₀", "nominal_atomic_percent": {"Ag": 17.0, "As": 33.0, "S": 50.0}, "how_its_cells_were_made": "The learned potential PET-MAD-S 1.6 cooled 6 melts of about 100 atoms (starting temperature 1100 to 1300 K) at 12 to 15 K/ps, under 1 GPa and with its pressure corrected to DFT's, to 45% of their starting temperature, and then to 300 K in a few ps. VASP, in r²SCAN+rVV10 without spin, then relaxed each glass's atoms and volume at 0 K. The melts were cooled under a load, which was chosen to bring six trial glasses near their measured densities. So fast a quench leaves more disorder than a real glass has, and the composition may really crystallise or unmix.", "cell": "Number 1 of 6. One cell's values scatter about the glass's.", "atoms_in_the_cell": {"Ag": 17, "As": 33, "S": 50}, "structure": {"method": "A learned potential's quench, last relaxed in r²SCAN+rVV10 by our DFT code.", "cubic_cell_side_angstrom": 13.242, "positions_angstrom": {"Ag": [[10.92, 10.26, 5.64], [6.65, 1.04, 7.42], [11.3, 11.87, 9.53], [10.88, 7.48, 2.63], [12.07, 5.72, 8.09], [5.9, 8.47, 7.27], [2.64, 12.98, 9.61], [7.81, 3.38, 5.9], [0.69, 9.76, 4.76], [4.19, 7.96, 11.06], [11.18, 5.48, 11.79], [1.94, 8.52, 1.39], [1.77, 1.69, 1.63], [12.86, 1.44, 6.73], [1.66, 3.57, 12.49], [3.48, 11.28, 7.41], [8.42, 7.31, 4.25]], "As": [[2.64, 2.03, 7.62], [5.45, 0.17, 2.45], [2.44, 12.93, 4.74], [1.93, 11.35, 11.72], [12.09, 5.74, 5.49], [2.87, 7.15, 7.89], [0.48, 6.2, 10.31], [8.69, 5.24, 0.79], [5.63, 4.01, 9.09], [4.19, 6.35, 5.26], [8.03, 7.42, 11.51], [4.67, 1.73, 11.82], [12.39, 0.81, 3.45], [4.54, 11.71, 0.81], [7.68, 11.45, 5.9], [5.63, 8.11, 1.25], [9.48, 1.94, 9.83], [10.92, 3.94, 4.16], [6.3, 10.93, 9.58], [12.01, 9.83, 0.1], [11.37, 12.94, 5.4], [1.06, 6.39, 4.29], [12.74, 1.78, 10.24], [0.35, 9.57, 8.78], [8.52, 6.38, 8.22], [9.42, 10.45, 10.63], [10.25, 1.56, 6.29], [8.43, 1.62, 2.82], [5.29, 3.55, 1.69], [11.04, 12.8, 1.7], [3.87, 5.43, 2.66], [11.26, 2.62, 1.08], [5.21, 9.71, 3.87]], "S": [[0.92, 12.71, 3.05], [13.15, 8.37, 10.67], [2.88, 2.15, 10.59], [0.11, 0.03, 8.92], [12.95, 11.61, 12.25], [0.37, 5.71, 12.43], [2.8, 6.13, 9.96], [11.59, 10.62, 2.21], [6.25, 8.69, 12.36], [9.16, 12.71, 2.96], [2.76, 12.81, 0.11], [6.28, 6.57, 5.73], [1.09, 3.56, 7.93], [0.74, 7.81, 7.35], [7.88, 12.08, 10.82], [7.8, 4.07, 8.26], [4.26, 3.73, 12.92], [3.8, 9.03, 8.58], [6.8, 7.11, 9.55], [6.89, 1.11, 1.05], [10.91, 7.56, 5.14], [0.25, 8.06, 3.04], [7.43, 5.36, 12.13], [5.14, 12.65, 8.76], [3.51, 10.63, 2.62], [1.7, 4.8, 2.72], [6.95, 6.63, 2.17], [9.96, 3.4, 12.66], [8.89, 4.74, 4.1], [5.41, 11.37, 5.42], [6.34, 2.32, 10.41], [11.25, 3.07, 8.98], [10.89, 0.53, 11.02], [8.58, 9.88, 4.67], [3.49, 8.46, 4.74], [11.78, 4.58, 2.15], [7.67, 10.15, 7.87], [4.8, 3.0, 7.16], [7.06, 1.44, 4.54], [9.89, 10.59, 12.81], [9.93, 7.05, 0.4], [10.23, 6.52, 9.58], [1.35, 11.61, 6.21], [3.77, 6.75, 0.8], [13.13, 1.91, 0.08], [3.98, 1.98, 2.71], [9.15, 0.47, 7.98], [1.8, 1.78, 5.42], [11.48, 9.92, 8.11], [2.68, 9.49, 12.5]]}}, "density": {"method": "The volume that VASP's r²SCAN+rVV10 gave after the learned potential's quench.", "known_error": "It was about 4% under the measured density in 32 chalcogenide glasses and films.", "g_per_cm3": 4.23}, "thermal_conductivity": {"method": "Calculated by the harmonic theory of Allen and Feldman, in r²SCAN+rVV10 without spin, by our plane-wave PAW DFT code. That relaxed the cell's atoms again at its volume, to 0.003 eV/Å, and found its force constants by perturbation theory, at 420 eV and Γ. They were interpolated to 4×4×4 wavevectors, with the long-ranged forces of the Born charges. A mode's diffusivity sums its couplings to the others by the heat flux, and we gave that sum's delta function a Gaussian's standard deviation of 0.5 meV, which is four spacings of the lower half of the modes. The modes have Bose–Einstein statistics, and the structure is frozen at every temperature. Anharmonicity, the long free paths of sound waves, any electrons' heat and a film's interfaces are left out.", "known_error": "It usually reads low, and it failed its check on changes. For about 35 chalcogenide glasses and films at room temperature, it gave a median of about 0.75 of the measured value, and 0.6 to 1.15 for eight in ten. Most bulk selenides read about 0.7, as did Ge₂Sb₂Te₅, the best-measured film, while one laboratory's films and two Te-rich glasses mostly read high. It followed the changes among bulk Ge–Ga–Se glasses, but among like tellurides it did worse than assuming none. Other temperatures are unchecked, and many such glasses soften or crystallise below 600 K.", "at_300_k_w_per_m_k": 0.215, "along_x_y_and_z_at_300_k_w_per_m_k": [0.245, 0.178, 0.222], "by_temperature_w_per_m_k": {"100 K": 0.182, "150 K": 0.199, "200 K": 0.208, "250 K": 0.212, "300 K": 0.215, "400 K": 0.218, "500 K": 0.219, "600 K": 0.22}}, "dielectric_response": {"method": "Perturbation theory in r²SCAN+rVV10 by our DFT code, on one shifted k-point, with the ions' part from the harmonic modes at Γ. One soft mode can dominate that part in a cell.", "known_error": "These weren't checked against measurements, and defect levels in a quenched cell's gap can inflate them. In 99 chalcogenide cells the electronic constant was a median 6% above that of a method in VASP, and the static one 9%. In this cell, the program warned that the k-points may be too few for this response.", "electronic_dielectric_constant": 9.24, "static_dielectric_constant": 20.0, "mean_born_charges_e": {"Ag": 1.02, "As": 1.98, "S": -1.66}}, "run_times": ["r²SCAN+rVV10 relaxation, perturbation theory with a field and Allen–Feldman sums in our DFT code (100 atoms): 1,048 s on 16 vCPUs (AMD EPYC)."]}